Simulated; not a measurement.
{"formula": "FrPdIO6", "space_group": "P312", "property": "band gap", "method": {"name": "HSE06, without phonons or spin–orbit coupling, but for the values that name the coupling", "program": "dft", "known_error": "We have no test on such crystals, and in our tests on nine compounds of Pd, Pt or Ir without moments, none an oxide, fluoride or chloride, HSE06 missed the measured gap by 0.3 eV on average, either way."}, "notes": ["If this gap lies between the filled and the empty d levels of Pd, excitations within that shell can absorb light far below it.", "HSE06's band edges were sought on its k-mesh, at points where the ground state's bands lie at or near their edges, and where its own levels pointed to a narrower gap. So a place that symmetry doesn't fix is usually taken from those bands, and is only rough.", "The change that spin–orbit coupling makes to the gap is from HSE06 made self-consistent with it.", "Coordinates of k are in the reciprocal axes of the conventional cell.", "The remaining notes are on the crystal's structure and ground state.", "Nearly all the compounds of Fr from which the hull is built are copies of like elements' compounds, so a missing competing phase is likelier than usual."], "values": {"band_gap_eV": 3.28, "gap_type": "direct", "valence_top_at": "near k = (0.33, 0.33, 0.02)", "conduction_bottom_at": "near k = (0.33, 0.33, 0.02)", "least_direct_gap_eV": 3.28, "band_gap_with_spin_orbit_eV": 3.22, "least_direct_gap_with_spin_orbit_eV": 3.22}, "structure": {"cell": {"a": 5.161, "c": 7.033}, "sites": [["Fr", "1a", 0, 0, 0], ["Pd", "1d", "1/3", "2/3", 0.5], ["I", "1f", "2/3", "1/3", 0.5], ["O", "6l", 0.3793, 0.0153, 0.6529]], "relaxed_in": "r²SCAN", "starting_structure": "a guess, made by putting other elements into another crystal's structure, with its cell estimated from like compounds, by learned potentials and a fit to DFT's volumes"}, "ground_state": {"method": "r²SCAN", "program": "dft", "energy_above_hull_meV_per_atom": 0, "band_gap_eV": 2.01, "band_gap_with_spin_orbit_eV": 1.96, "magnetic_order": "none"}, "notes_on_the_results": {"notes": ["The valence bands are as high at a point near k = (0.66, −0.32, 0.13), to within 0.01 eV."]}, "run_times": {"this_property": ["HSE06 single point with band energies, 2 runs (9 atoms): 19 s (24 k-points, bands at 3 k-points) and 33 s (81 k-points, bands at 6 k-points) on 16 vCPUs (Intel Xeon).", "HSE06+SOC single point with band energies (9 atoms, 24 k-points, bands at 3 k-points): 3.1 min on 32 vCPUs (Intel Xeon).", "Together these used 1.9 vCPU-hours."]}}